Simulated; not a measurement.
{"formula": "La3AlCrS7", "space_group": "P6_3", "property": "altermagnetism and spin splitting", "method": {"name": "r²SCAN", "program": "dft", "known_error": "Its classing of a given order agreed with a second analysis for all 137 antiferromagnets in our tests, so it is as sure as the calculated order and structure."}, "notes": ["In the calculated order, spins are opposed in half of the Cr–Cr pairs at 3.02 Å. The real crystal's pattern can be another.", "The remaining notes are on the crystal's structure and ground state.", "r²SCAN can choose the wrong magnetic order, or give one to a crystal that really has none."], "caution": "The crystal's structure or ground state is in some doubt; see the notes after the results.", "values": {"is_altermagnet": false, "largest_spin_moment_within_a_sphere_μB": 3.36, "best_other_order_less_best_altermagnet_meV_per_magnetic_atom": -149}, "structure": {"cell": {"a": 10.247, "c": 6.041}, "sites": [["La", "6c", 0.1373, 0.374, 0], ["Al", "2b", "1/3", "2/3", 0.42], ["Cr", "2a", 0, 0, 0.2877], ["S", "2b", "1/3", "2/3", 0.786], ["S", "6c", 0.0844, 0.2276, 0.5384], ["S", "6c", 0.103, 0.5847, 0.2751]], "relaxed_in": "r²SCAN", "starting_structure": "a calculated one from the Materials Project"}, "ground_state": {"method": "r²SCAN", "program": "dft", "energy_above_hull_meV_per_atom": 0, "magnetic_order": "antiferromagnetic"}, "notes_on_the_results": {"notes": ["It isn't an altermagnet, since a translation takes one spin's atoms to the other's, which makes the two spins' bands the same at every k-point. Of the orders that were searched, the best altermagnet lies 149 meV per Cr higher. That compares the best order of each sort on the structure and k-points of the search's rougher runs, and so leaves out what each gains by relaxing.", "The remaining notes are on the crystal's structure and ground state.", "In its magnetic order, a distortion shifts atoms by up to 0.01 Å, which is averaged out in the structure that is given.", "Without a U, the gap in r²SCAN of a compound with moments on an open d shell can be several times too narrow."]}}